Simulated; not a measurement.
{"formula": "CoPa2SnO8", "space_group": "Cmmm", "property": "orbital make-up of the electronic states", "method": {"name": "r²SCAN+U (U = 2.3 eV on Co), with Löwdin's projections of the states", "program": "our DFT code", "known_error": "In our tests on eleven compounds of Cr to Ni, VASP's U, which acts on other orbitals than our DFT code's, gave the d states 1 to 9 points more of the valence edge, in one made the lowest empty state another band's, and moved the d states' centre up by up to 0.4 eV and the anion's p down by up to 0.6 in the five where those were compared, while another choice of orbitals often changes a share by 10 to 60% of itself."}, "notes": ["Our DFT code projects the states on free atoms' orbitals, made orthogonal by Löwdin's method, and our own script averages over energy, so counts and shares are approximate.", "A shell's centre is the mean energy of the middle 80% of its filled states, over all its element's atoms, and its marks are the means around their 10% and 90% points. Its count includes its share of the bonds, so a formally empty shell has one too.", "What a shell has below the lowest energy that is counted, as in the 2s bands of N, O and F, is left out, so its count can be short.", "Energies are from the valence-band top, and states are counted down to −12 eV, or −17 for Sn 5s. A shell may have gaps between its marks, so its centre is a mean and needn't be a level. Weight in a distant band can pull a mark far out, and the centre too.", "The U lowers the filled states of the shell that it acts on and raises the empty ones, so these figures depend on its size.", "In reality the 5f states of Pa are much changed by spin–orbit coupling and by correlation, which are left out, so their figures are only a rough guide.", "The shares of the highest filled and the lowest empty state are means over any states that are degenerate with them. Those within 0.3 eV can differ, since a flatter band nearby can outweigh that state.", "The rest of the states lies in shells that aren't named, such as most elements' outer s, or in no orbital, as between the atoms. Most metals' empty p shells aren't projected on, so their neighbours' counts and shares take in part of that weight.", "The d shell of Pa is wide enough to take in part of the neighbours' states, so its weight in the filled states can be too high.", "These states are calculated without spin–orbit coupling, which would split Sn 5p.", "The remaining notes are on the crystal's structure and ground state.", "Few compounds of Pa have been made, so a missing competing phase is likelier than usual.", "In our tests on oxides, the gap in r²SCAN with a U missed measured ones by 0.5 eV on average, and was about as often too wide as too narrow.", "With spin–orbit coupling a gap in r²SCAN+U is usually too narrow, so it needn't be nearer the real one than the gap without.", "r²SCAN+U can choose the wrong magnetic order, or give one to a crystal that really has none."], "caution": "The crystal's structure or ground state is in some doubt; see the notes after the results.", "structure": {"cell": {"a": 6.729, "b": 6.856, "c": 7.045}, "sites": [["Co", "2a", 0, 0, 0], ["Pa", "4l", 0, 0.5, 0.2465], ["Sn", "2d", 0, 0, 0.5], ["O", "4g", 0.3017, 0, 0], ["O", "4h", 0.3038, 0, 0.5], ["O", "8n", 0, 0.1909, 0.2681]], "relaxed_in": "r²SCAN+U (U = 2.3 eV on Co)", "starting_structure": "a calculated one from the Alexandria database"}, "values": {"filled_shells": {"Co 3d": {"electrons_per_atom": 7.1, "centre_eV": -2.45, "lower_mark_eV": -4.6, "upper_mark_eV": -0.2}, "Pa 6d": {"electrons_per_atom": 1.5, "centre_eV": -3.32, "lower_mark_eV": -5.0, "upper_mark_eV": -1.5}, "Pa 5f": {"electrons_per_atom": 1.5, "centre_eV": -1.91, "lower_mark_eV": -3.8, "upper_mark_eV": -0.5}, "Sn 5s": {"electrons_per_atom": 0.7, "centre_eV": -6.6, "lower_mark_eV": -11.5, "upper_mark_eV": -4.7}, "Sn 5p": {"electrons_per_atom": 0.8, "centre_eV": -4.03, "lower_mark_eV": -5.0, "upper_mark_eV": -2.2}, "O 2p": {"electrons_per_atom": 4.7, "centre_eV": -2.34, "lower_mark_eV": -4.6, "upper_mark_eV": -0.7}}, "shares_within_0.3_eV_of_the_valence_band_top_percent": {"O 2p": 51, "Co 3d": 37, "Pa 5f": 6, "Pa 6d": 1, "the rest": 4}, "shares_within_0.3_eV_of_the_conduction_band_bottom_percent": {"Pa 5f": 91, "Co 3d": 3, "O 2p": 2, "Sn 5s": 2, "Pa 6d": 1, "the rest": 1}, "shares_of_the_highest_filled_state_percent": {"O 2p": 82, "Pa 5f": 11, "the rest": 7}, "shares_of_the_lowest_empty_state_percent": {"Pa 5f": 98, "O 2p": 1}}, "ground_state": {"method": "r²SCAN+U", "program": "our DFT code", "energy_above_hull_meV_per_atom": 66, "magnetic_order": "antiferromagnetic"}, "notes_on_the_results": {"notes": ["The remaining notes are on the crystal's structure and ground state.", "The electrons with a U may settle in several states, and this is the lowest that a search found in this cell."]}, "run_times": {"this_property": ["Our DFT code, r²SCAN+U single point with density of states (24 atoms, 80 k-points, 588-point k-mesh for the density of states, spin-polarised): 2.4 min on 16 vCPUs (Intel Xeon)."]}}